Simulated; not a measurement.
{"formula": "In2CrTiF8", "space_group": "P-1", "property": "surface energy and band edges", "of": {"face": "(1 -1 1)", "termination": "half a plane of In2F2, with F at 1.10 Å, F at 1.46 Å, F at 1.62 Å, CrTi at 1.87 Å, F at 2.12 Å, F at 2.28 Å, F at 2.64 Å and In2F2 at 3.71 Å beneath it as cut"}, "method": {"name": "r²SCAN+U+rVV10 (U = 1 eV on Cr and 1.4 eV on Ti) on a slab, with HSE06 for the band edges that are marked so", "program": "dft", "known_error": "Magnets with a gap are untested, and on ten faces of other crystals ionisation energies were on average 0.8 eV too low in r²SCAN and 0.4 eV off in HSE06, and up to 1.7 and 1.1 too low. No slab in those tests had a U."}, "notes": ["The slab was started in the crystal's magnetic order, and no other was tried at the face.", "The band edges are the crystal's own, and leave out the face's states in the gap.", "The moments are sizes, for each element's outermost atoms, however deep those lie. Each is within a sphere whose radius is about 0.4 of its atom's shortest bond, so a change in that bond at the face changes the value by that alone.", "The cut leaves half of one plane on each side, and a face that ends in a whole plane can have very different values.", "The cut breaks 4.3 Cr–F (1.92 Å) and 4.3 In–F (2.71 Å) bonds per nm², for the two new faces together.", "The slab is bare and stoichiometric. A learned potential (PET-OMat) chose its cut and starting positions, from which r²SCAN+U+rVV10 relaxed it, with its middle held. A reconstruction may have been missed.", "The remaining notes are on the crystal's structure and ground state.", "In our tests on five chlorides and bromides, the gap in r²SCAN with a U was up to 1.5 eV too narrow. We have tested no fluoride, whose gap may be several eV too narrow.", "r²SCAN+U+rVV10 can choose the wrong magnetic order, or give one to a crystal that really has none."], "caution": "Some of these results are doubtful; see the notes after them.", "values": {"surface_energy_J_per_m2": 0.53, "ionisation_energy_eV": 5.04, "electron_affinity_eV": 3.27, "ionisation_energy_hse06_eV": 5.12, "electron_affinity_hse06_eV": 2.61, "gap_at_face_eV": 0.79, "filled_surface_states_above_valence_top_eV": 0.15, "empty_surface_states_below_conduction_bottom_eV": 0.82, "tensile_surface_stress_averaged_over_directions_N_per_m": 0.3, "outer_atoms_move_out_from_slab_middle_A": {"F": -0.17, "In": -0.12}, "moment_within_spheres_of_topmost_atoms_μB": {"Ti": 0.02, "Cr": 3.03}, "their_moment_within_spheres_in_the_crystal_μB": {"Ti": 0.69, "Cr": 2.41}}, "structure": {"cell": {"a": 5.033, "b": 7.09, "c": 5.421, "alpha": 106.63, "beta": 89.7, "gamma": 111.28}, "sites": [["In", "2i", 0.2744, 0.4983, 0.2421], ["Cr", "1d", 0.5, 0, 0], ["Ti", "1b", 0, 0, 0.5], ["F", "2i", 0.2162, 0.7213, 0.9373], ["F", "2i", -0.0047, 0.7203, 0.4334], ["F", "2i", 0.3666, 0.0867, 0.3315], ["F", "2i", 0.2366, 0.0831, 0.8422]], "relaxed_in": "r²SCAN+U+rVV10 (U = 1 eV on Cr and 1.4 eV on Ti)", "starting_structure": "a calculated one from the Alexandria database", "slab": {"atoms": 72, "thickness_A": 22.1, "surface_cell": {"a": 7.05, "b": 7.38, "gamma": 116.5}}}, "ground_state": {"method": "r²SCAN+U+rVV10", "program": "dft", "energy_above_hull_meV_per_atom": 0, "magnetic_order": "antiferromagnetic"}, "notes_on_the_results": {"notes": ["In HSE06 the crystal and the slab may have their open shells in different states, so its band edges are less sure.", "In the slab's middle, the orbitals that have a U started from the crystal's own filling. Near its faces they went on from a thinner slab's, which had started from that too. The free atoms were slightly shaken. Some or all of the outer Cr and Ti ions ended in another filling than the crystal's. The outer ions' other fillings weren't searched, and one may lie lower.", "The remaining notes are on the crystal's structure and ground state.", "The crystal's strongest bonds, judged by their lengths, formed layers before its relaxation, and now form a three-dimensional network."]}, "run_times": {"this_property": ["The learned potential PET-OMat, first guess at the structure, which DFT may not use (24 atoms): 14 s on 4 vCPUs (AMD EPYC).", "The learned potential PET-OMat, screening and relaxations of candidate slabs, 4 runs: from 91 s (at most 96 atoms, 1 face) to 7.9 min (at most 96 atoms, 12 faces) on 16 vCPUs, summing to 17 min.", "r²SCAN+U+rVV10 relaxation in a fixed cell, 13 runs (spin-polarised): from 31 s (24 atoms, 36 k-points, 5 steps) to 11 min (48 atoms, 9 k-points, cell with vacuum, 13 steps) on 16 vCPUs, summing to 39 min.", "r²SCAN+U+rVV10 single point, 17 runs (spin-polarised): from 10 s (24 atoms, 36 k-points) to 4.1 min (72 atoms, 16 k-points, cell with vacuum) on 16 vCPUs, summing to 15 min.", "r²SCAN+U+rVV10 single point with band energies, 5 runs (spin-polarised): from 7 s (24 atoms, 3×3×3 k-mesh, bands at 1 k-point) to 6.8 min (72 atoms, 9 k-points, bands at 20 k-points, cell with vacuum) on 16 vCPUs, summing to 20 min.", "HSE06 single point with band energies (24 atoms, 3×3×3 k-mesh, bands at 3 k-points, spin-polarised): 46 s on 16 vCPUs (AMD EPYC).", "HSE06 single point, 4 runs (48 atoms, spin-polarised, cell with vacuum): from 47 min to 90 min (both of those: 9 k-points) on 16 vCPUs, summing to 5.0 h.", "Together these used 104 vCPU-hours.", "These runs were for 4 cuts of its faces together."]}}